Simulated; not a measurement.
{"material": "amorphous Zr₅₇Si₂₆Hf₁₇ oxide", "nominal_atomic_percent": {"Hf": 5.67, "O": 66.67, "Si": 8.67, "Zr": 19.0}, "how_its_cells_were_made": "The learned potential PET-MAD-S 1.6 cooled 6 melts of about 100 atoms (starting temperature 3900 to 4500 K) at 87 to 98 K/ps, with its pressure corrected to DFT's, to 45% of their starting temperature, and then to 300 K in a few ps. VASP, in r²SCAN+rVV10 without spin, then relaxed each glass's atoms and volume at 0 K. Springs kept the hot anions from pairing. So fast a quench leaves more disorder than a real glass has, and the composition may really crystallise or unmix.", "cells": 6, "density": {"method": "The volume that VASP's r²SCAN+rVV10 gave after the learned potential's quench.", "known_error": "It was 4% from the measured density (root mean square) in 45 oxide glasses and dense films.", "g_per_cm3": 5.38}, "thermal_conductivity": {"method": "Calculated by the harmonic theory of Allen and Feldman, in r²SCAN+rVV10 without spin, by our plane-wave PAW DFT code. That relaxed each cell's atoms again at its volume, to 0.003 eV/Å, and found its force constants by perturbation theory, at 500 eV and Γ. They were interpolated to 4×4×4 wavevectors, with the long-ranged forces of the Born charges. A mode's diffusivity sums its couplings to the others by the heat flux, and we gave that sum's delta function a Gaussian's standard deviation of 1.2 meV, which is four spacings of the lower half of the modes. The modes have Bose–Einstein statistics, and the structure is frozen at every temperature. Anharmonicity, the long free paths of sound waves, any electrons' heat and a film's interfaces are left out.", "known_error": "It usually reads low, and it failed its check on films. For about 55 bulk oxide glasses at room temperature, it gave a median 0.8 of the measured value, and 0.65 to 1.1 for eight in ten. About a quarter of those were measured as diffusivities, which we multiplied by our own heat capacities. For 19 oxide and nitride films the median was 0.8 too, but that range was 0.5 to 1.6, and it predicted the changes between one laboratory's films no better than assuming none. In–Zn and In–Ga–Zn oxides read 0.45 to 0.75, and no oxide of Hf or Zr could be checked. Other temperatures are nearly unchecked, and the cold values can be much lower still, as Si₃N₄'s was at 100 K.", "numerical_tests": "In tests on three to fourteen oxide cells each, other k-points, a higher cutoff or HSE06 moved the value at 300 K by under 2%. Twice the atoms moved Al₂O₃'s by 2%, and SiO₂'s by −1 ± 8%. VASP's force constants, with our own sum, agreed within 3% in two cells.", "at_300_k_w_per_m_k": 0.856, "its_standard_error_over_the_cells": 0.03, "by_cell_at_300_k_w_per_m_k": {"1": 0.844, "2": 0.905, "3": 0.872, "4": 0.935, "5": 0.745, "6": 0.835}, "thermal_diffusivity_at_300_k_mm2_per_s": 0.362, "by_temperature_w_per_m_k": {"100 K": 0.41, "150 K": 0.58, "200 K": 0.703, "250 K": 0.792, "300 K": 0.856, "400 K": 0.937, "500 K": 0.984, "600 K": 1.01}}, "minimum_thermal_conductivity": {"method": "Cahill and Pohl's formula, for comparison, with the speeds of sound from Voigt's averages of VASP's r²SCAN+rVV10 elastic constants. For those a learned potential proposed how the ions follow a strain.", "known_error": "For about 75 oxides and nitrides, the value at 300 K was a median 1.0 times the measured one, and 0.7 to 1.6 for eight in ten. Such cells' Young's moduli average about a fifth under the measured ones, so the speeds are probably a tenth low.", "longitudinal_and_transverse_speeds_km_per_s": [5.61, 2.99], "at_300_k_w_per_m_k": 1.0, "at_high_temperature_w_per_m_k": 1.2}, "thermodynamics": {"method": "Our harmonic sums over the same r²SCAN+rVV10 modes of our DFT code, at constant volume.", "known_error": "They weren't checked against measurements. They leave out anharmonicity, expansion, the glass transition and the configurational entropy.", "heat_capacity_j_per_g_k": {"100 K": 0.168, "150 K": 0.263, "200 K": 0.338, "250 K": 0.395, "300 K": 0.439, "400 K": 0.497, "500 K": 0.532, "600 K": 0.554}, "vibrational_entropy_at_300_k_j_per_k_and_mole_of_atoms": 17.7, "zero_point_energy_mev_per_atom": 77.3}, "vibrations": {"method": "Our sums over the same harmonic r²SCAN+rVV10 modes and Allen–Feldman diffusivities of our DFT code, with the cells pooled. A participation ratio is 1 where all atoms share a mode's energy equally.", "known_error": "They weren't checked against measurements. In four cells of various glasses, VASP's wavenumbers agreed within about 5 cm⁻¹ (root mean square). So small a cell describes the lowest band poorly, and overstates a localised mode's participation ratio.", "columns": ["per cent of the modes", "their mean diffusivity in mm²/s", "per cent of the conductivity at 300 K", "their mean participation ratio at Γ", "per cent of the infrared intensity at Γ, by the Born charges of every cell"], "by_wavenumber_per_cm": {"0 to 100": [6.8, 0.658, 17.1, 0.23, 0.9], "100 to 200": [16.1, 0.44, 26.3, 0.34, 4.1], "200 to 300": [16.9, 0.353, 20.5, 0.42, 12.8], "300 to 400": [14.6, 0.287, 12.9, 0.4, 18.3], "400 to 500": [13.1, 0.294, 10.3, 0.35, 18.5], "500 to 600": [11.2, 0.275, 6.9, 0.32, 14.6], "600 to 700": [6.2, 0.31, 3.5, 0.26, 6.1], "700 to 800": [4.6, 0.181, 1.2, 0.16, 4.9], "800 to 900": [3.8, 0.121, 0.5, 0.09, 5.7], "900 to 1000": [4.4, 0.141, 0.5, 0.09, 8.8], "1000 to 1100": [2.2, 0.179, 0.3, 0.07, 5.1], "1100 to 1200": [0.1, 0.055, 0.0, 0.03, 0.3]}}, "dielectric_response": {"method": "Perturbation theory in r²SCAN+rVV10 by our DFT code, on a shifted 2×2×2 mesh, with the ions' part from the harmonic modes at Γ. One soft mode can dominate that part in a cell, so these are medians over every cell.", "known_error": "These weren't themselves checked against measurements. In 356 oxide cells both constants were a median 2% above those of a method in VASP, whose static constant erred by about 25% against measured oxides. That one was 1.6 to 1.8 times too high for five of nine films with much La or Zr, and only 0.4 to 0.6 of the four highest measured constants, those of Nb₂O₅, SrTa₂O₆, LaLuO₃ and a bismuth borate.", "electronic_dielectric_constant": 4.06, "static_dielectric_constant": 17.7, "mean_born_charges_e": {"Hf": 4.87, "O": -2.33, "Si": 3.59, "Zr": 5.1}}, "run_times": ["r²SCAN+rVV10 relaxation, perturbation theory with a field and Allen–Feldman sums in our DFT code, 6 runs (99 to 102 atoms): 378 to 572 s each on 16 vCPUs (AMD EPYC)."]}